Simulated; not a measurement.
{"formula": "RbCrSnCl6", "space_group": "P312", "property": "electric field gradients and quadrupole couplings", "method": {"name": "r²SCAN+U+rVV10 (U = 1 eV on Cr)", "program": "dft", "known_error": "In our tests on 74 crystals, none a known magnet or with a U, 83 quadrupole couplings lay typically 10% from the measured ones, but small ones can be far off, and in four salts with nearly degenerate d orbitals Fe's Mössbauer splittings were mostly 1.6 to 3 times too large."}, "notes": ["The gradients are for atoms at rest. Vzz is the tensor's principal value of largest size. A coupling is the size of eQVzz/h, for the isotope's tabulated quadrupole moment Q (Stone, IAEA, INDC(NDS)-0833, 2021).", "Spin–orbit coupling is left out, which can move the gradients at and beside Sn. In our tests it moved some heavy elements' by next to nothing, and Bi's in Bi₂Se₃ by over half.", "The gradients are those of the magnetic state, whose order, uneven filling of the orbitals or slight distortion can give a site a gradient or an asymmetry that the structure's symmetry forbids. Where it makes a site's atoms differ, the largest is given. An NQR line leaves out the hyperfine field of that order, which would split it.", "The remaining notes are on the crystal's structure and ground state.", "In our tests on five chlorides and bromides, the gap in r²SCAN with a U was up to 1.5 eV too narrow.", "r²SCAN+U+rVV10 can choose the wrong magnetic order, or give one to a crystal that really has none."], "caution": "Some of these results are doubtful; see the notes after them.", "structure": {"cell": {"a": 6.868, "c": 6.767}, "sites": [["Rb", "1a", 0, 0, 0], ["Cr", "1d", "1/3", "2/3", 0.5], ["Sn", "1f", "2/3", "1/3", 0.5], ["Cl", "6l", 0.0506, 0.3922, 0.2944]], "relaxed_in": "r²SCAN+U+rVV10 (U = 1 eV on Cr)", "starting_structure": "a calculated one from the Alexandria database"}, "values": {"sites": {"Rb": {"Vzz_1e21_V_per_m2": -1.78, "asymmetry": 0.0, "isotope": "87Rb", "quadrupole_coupling_size_MHz": 5.74, "highest_NQR_line_MHz": 2.87}, "Cr": {"Vzz_1e21_V_per_m2": 0.08, "asymmetry": 0.04, "isotope": "53Cr", "quadrupole_coupling_size_MHz": 0.288, "highest_NQR_line_MHz": 0.144}, "Sn": {"Vzz_1e21_V_per_m2": 3.78, "asymmetry": 0.02}, "Cl": {"Vzz_1e21_V_per_m2": 9.98, "asymmetry": 0.85, "Vzz_axis": "towards a neighbouring Cr", "isotope": "35Cl", "quadrupole_coupling_size_MHz": 19.7, "highest_NQR_line_MHz": 11.0}}}, "ground_state": {"method": "r²SCAN+U+rVV10", "program": "dft", "energy_above_hull_meV_per_atom": 72, "magnetic_order": "antiferromagnetic"}, "notes_on_the_results": {"notes": ["By Löwdin's projections, Cl's p orbital along the axis of Vzz holds 1.73 electrons, and the two across it 1.88 each on average. These counts move charge from anions to cations, so they compare only between sites with like neighbours, and to about 0.03 electron. In our tests an imbalance of under 0.2 electron followed the gradient poorly.", "Where the asymmetry is near 1, Vzz's sign and axis say little."]}, "run_times": {"this_property": ["r²SCAN+U+rVV10 single point with electric field gradients (18 atoms, 96 k-points, spin-polarised): 46 s on 16 vCPUs (Intel Xeon).", "r²SCAN+U+rVV10 single point (18 atoms, 96 k-points, spin-polarised): 81 s on 16 vCPUs (Intel Xeon).", "Together these used 34 vCPU-minutes."]}}